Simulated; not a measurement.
{"formula": "C10H10CoN12O2", "space_group": "P2_1/c", "property": "Bader charges", "method": {"name": "r²SCAN+rVV10, with Bader's analysis of the density", "program": "our DFT code", "known_error": "In our tests on over 100 crystals, our DFT code's and VASP's mean charges of an element differed by 0.01 e in the median, and by about 0.3 e at most, in perchlorates, where our DFT code's match a calculation with all the electrons."}, "notes": ["Sites are numbered by element in the order of the structure's list, and are given only where an element's atoms differ by 0.05 e or more.", "A Bader charge is not an oxidation state: in a salt it's usually smaller, and in an alloy it also counts how the atoms share the space.", "Our own script averages the atoms' charges, and gives any maximum of the density on a bond between two like atoms of a non-metal or metalloid to those atoms.", "The remaining notes are on the crystal's structure and ground state.", "Without a U, the gap in r²SCAN+rVV10 of a compound with moments on an open d shell can be several times too narrow.", "r²SCAN+rVV10 can choose the wrong magnetic order, or give one to a crystal that really has none."], "caution": "The crystal's structure or ground state is in some doubt; see the notes after the results.", "structure": {"cell": {"a": 6.083, "b": 11.239, "c": 10.396, "beta": 108.29}, "sites": [["Co", "2a", 0, 0, 0], ["C", "4e", 0.0422, 0.2454, 0.5708], ["C", "4e", 0.1242, 0.7044, 0.3714], ["C", "4e", 0.1113, 0.1267, 0.586], ["C", "4e", 0.2807, 0.2212, 0.9435], ["C", "4e", 0.3485, 0.1598, 0.4592], ["O", "4e", 0.2481, 0.5265, 0.6863], ["N", "4e", 0.1284, 0.1778, -0.0003], ["N", "4e", 0.1919, 0.5912, 0.3952], ["N", "4e", 0.2265, 0.7442, 0.7897], ["N", "4e", 0.2645, 0.0838, 0.531], ["N", "4e", 0.3391, 0.5731, 0.3251], ["N", "4e", 0.3594, 0.6717, 0.2622], ["H", "4e", 0.0388, 0.0661, 0.6433], ["H", "4e", 0.2497, 0.6072, 0.7266], ["H", "4e", 0.3508, 0.1598, 0.8859], ["H", "4e", 0.4057, 0.5063, 0.6879], ["H", "4e", 0.4726, 0.1258, 0.4131]], "relaxed_in": "r²SCAN+rVV10", "starting_structure": "a measured one from the Crystallography Open Database"}, "values": {"mean_charges_e": {"Co": 1.4, "C": 0.66, "O": -1.27, "N": -0.73, "H": 0.32}, "charges_of_unlike_sites_e": {"C1": 0.55, "C2": 1.05, "C3": 0.61, "C4": 0.54, "C5": 0.57, "N1": -1.3, "N2": -0.79, "N3": -0.76, "N4": -1.25, "N5": -0.17, "N6": -0.12, "H1": 0.11, "H2": 0.64, "H3": 0.1, "H4": 0.63, "H5": 0.15}, "mean_basin_volumes_Å3": {"Co": 9.4, "C": 8.8, "O": 17.6, "N": 13.5, "H": 4.3}}, "ground_state": {"method": "r²SCAN+rVV10", "program": "our DFT code", "energy_above_hull_meV_per_atom": 246, "magnetic_order": "ferromagnetic", "kind_of_order_is_decided_in_this_method": false}, "notes_on_the_results": {"notes": ["The remaining notes are on the crystal's structure and ground state.", "Its volume ends 6% smaller than in the measured structure from which it began. The calculation leaves out thermal and zero-point expansion.", "The magnetic order is undecided, since the lowest states are too close to rank with confidence."]}, "run_times": {"this_property": ["Our DFT code, r²SCAN+rVV10 single point with Bader charges (70 atoms, 60 k-points, spin-polarised): 4.3 min on 16 vCPUs (Intel Xeon)."]}}